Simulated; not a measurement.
{"formula": "LaF3", "space_group": "P-3c1", "property": "lattice thermal conductivity", "of": {"temperature_K": 600}, "method": {"name": "the phonons' Boltzmann equation with three-phonon, four-phonon and isotope scattering, and wave-like tunnelling between branches, on forces from r²SCAN", "program": "The DFT code, phono3py 4.13 and FourPhonon 1.3, with our own scripts for the force constants", "known_error": "In our tests near 300 K, some in PBEsol, crystals that were too anharmonic for this method or had imaginary modes came out at 0.3 to 4 times the measured value."}, "notes": ["An element's sites are numbered in the order in which the structure lists them.", "Wavevectors q are in the reciprocal axes of the conventional cell.", "The remaining notes are on the crystal's structure and ground state.", "The gap of a halide in r²SCAN is typically 25 to 35% too narrow, by our tests."], "caution": "Some of these results are doubtful; see the notes after them.", "structure": {"cell": {"a": 7.184, "c": 7.35}, "sites": [["La", "6f", 0.3419, 0, 0.25], ["F", "2a", 0, 0, 0.25], ["F", "4d", "1/3", "2/3", 0.1828], ["F", "12g", 0.0562, 0.3678, 0.9187]], "relaxed_in": "r²SCAN", "starting_structure": "a measured one from the Crystallography Open Database"}, "values": {"conductivity_W_per_m_K": null}, "ground_state": {"method": "r²SCAN", "program": "dft", "energy_above_hull_meV_per_atom": 0, "magnetic_order": "none"}, "notes_on_the_results": {"notes": ["The conductivity isn't settled, since at 600 K the calculated widths of its phonons are on average 17.2% of their frequencies, counting none as over 100%, and we trust this perturbation theory only up to 8%. The fitted force constants give no imaginary phonon.", "The solution itself came to 1.10 W/(m K), as a mean over directions. That and the figures below may be far off, and count as no values. In our tests, crystals that were too anharmonic mostly came out at 0.4 to 0.9 times their measured conductivities, but CuI at 4 times. The force constants were fitted to the forces in 58 randomly displaced supercells, with Born charges found by perturbation theory with r²SCAN.", "By direction, the solution came to 1.10 W/(m K) in the plane of a and b, and 1.12 along c.", "The heat capacity is 2.93 MJ/(m³ K). In displacements as large as classical thermal motion's, the cubic forces are 22% of the harmonic ones. The strongest bonds set that figure, which says little of a loosely held atom. Over all the modes, most of which carry little heat, the phonons' widths are on average 17.2% of their frequencies. Four-phonon collisions make 22% of the scattering of those that carry the heat.", "Half of the heat is carried by phonons below 55 cm⁻¹, and nine tenths below 197, in a spectrum that reaches 450. Half is carried by free paths of over 4.1 nm, in modes that hold 0.34% of the heat capacity. Half is carried by phonons that are faster than 2.3 km/s, and half by those that live longer than 1.5 ps. These medians follow whichever modes still carry the heat, so more scattering can raise them.", "By frequency, in steps of 50 cm⁻¹ from zero, the shares of the heat are 41, 37, 8, 5, 3 and 2%, with 4% above 300. By branch, counted from the lowest at each wavevector, the first 6 carry 20, 11, 4, 7, 28 and 4%, and the other 66 together 26%.", "These are the 8 modes with the largest shares of the heat on this mesh of 245 wavevectors, each with its number of equivalent wavevectors, its frequency, speed and lifetime, and their joint share: branch 5 at q = (1/7, 0, 0), ×6, 42 cm⁻¹, 5.2 km/s, 2.5 ps, 9.0%; branch 1 at q = (1/7, 0, 0), ×6, 18 cm⁻¹, 2.3 km/s, 11 ps, 7.6%; branch 5 at q = (1/7, 0, 1/5), ×6, 61 cm⁻¹, 4.7 km/s, 2.0 ps, 6.0%; branch 5 at q = (0, 0, 1/5), ×2, 54 cm⁻¹, 5.5 km/s, 2.8 ps, 5.1%; branch 5 at q = (0, 1/7, 1/5), ×6, 62 cm⁻¹, 4.7 km/s, 1.5 ps, 4.5%; branch 1 at q = (1/7, 0, 1/5), ×6, 30 cm⁻¹, 2.5 km/s, 4.2 ps, 3.5%; branch 1 at q = (0, 1/7, 1/5), ×6, 28 cm⁻¹, 2.2 km/s, 5.0 ps, 3.3%; branch 2 at q = (0, 0, 1/5), ×2, 21 cm⁻¹, 2.3 km/s, 10 ps, 3.2%. The modes nearest Γ also stand for the longer waves that the mesh misses, so their shares, and those of the lowest frequencies, depend on the mesh. The four-phonon rates are sampled at random, so the lifetime and share of a mode that is scattered mostly that way can be far off.", "It would be 12% higher without four-phonon scattering, the same with one isotope of each element, and the same by relaxation times, which treat every collision as resisting the flow. Tunnelling between modes gives 66% of it, or 0.73 W/(m K), which is left out of the shares of the heat above. Our own correction for the longest sound waves, which phono3py's mesh samples poorly, gives 7% of the conductivity. In grains of 100 nm, whose walls scatter every phonon, it is 1.07 W/(m K), or 97% as much. Of the heat in those grains, tunnelling aside, half is carried below 61 cm⁻¹ and nine tenths below 212, and the lowest three branches carry 32%. Tunnelling isn't calculated again for the mean values without four-phonon scattering, with one isotope of each element and in grains, but is held at 0.73 W/(m K).", "By the fitted force constants, the lowest optical mode at Γ is 20 cm⁻¹, with 87% of its kinetic energy on F (54% on F3 and 21% on F2) and 13% on La; and the lowest mode of the waves that double the cell, at A, is 39 cm⁻¹, with 88% of its kinetic energy on F (48% on F3 and 27% on F1) and 12% on La. Under 40 cm⁻¹ the fit can be off by tens of cm⁻¹, and can hide a weak instability.", "At 600 K its phonons are strongly damped. Heat then also shifts their frequencies, which is left out, and can change the value by a third or more.", "In its harmonic spectrum, by frozen waves, a mode at Γ or on the zone's boundary is too soft, beside the calculation's noise, to be sure of its frequency or that it's real."]}, "run_times": {"this_property": ["Drawing of randomly displaced supercells: 2 s on 4 vCPUs (AMD EPYC).", "r²SCAN single point, 58 runs: from 9 s (72 atoms, 4 k-points) to 47 s (96 atoms, 4 k-points) on 16 vCPUs, summing to 18 min.", "r²SCAN single point, 4 runs (72 atoms, 2 k-points): 19 to 28 s each on 4 vCPUs (AMD EPYC), summing to 87 s.", "r²SCAN DFPT permittivity and Born charges with their ground state (24 atoms, 36 k-points, further k-points of its own for the field's response): 11 s on 16 vCPUs (AMD EPYC).", "phono3py and FourPhonon, phonon Boltzmann transport with three-phonon scattering and randomly sampled four-phonon processes, after a fit of force constants to given forces (24 atoms, 245 three-phonon q-points): 3.1 min on 16 vCPUs (Intel Xeon).", "Together these used 5.9 vCPU-hours."]}}